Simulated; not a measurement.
{"formula": "RbCrSn2Cl8", "space_group": "P-1", "property": "altermagnetism and spin splitting", "method": {"name": "r²SCAN+U+rVV10 (U = 1 eV on Cr)", "program": "dft", "known_error": "Its classing of a given order agreed with a second analysis for all 137 antiferromagnets in our tests, so it is as sure as the calculated order and structure."}, "notes": ["The values leave out spin–orbit coupling.", "The remaining notes are on the crystal's structure and ground state.", "In our tests on five chlorides and bromides, the gap in r²SCAN with a U was up to 1.5 eV too narrow.", "r²SCAN+U+rVV10 can choose the wrong magnetic order, or give one to a crystal that really has none."], "values": {"is_altermagnet": false, "largest_spin_moment_within_a_sphere_μB": 2.73}, "structure": {"cell": {"a": 6.726, "b": 6.428, "c": 8.126, "alpha": 71.44, "beta": 88.44, "gamma": 88.95}, "sites": [["Rb", "1a", 0, 0, 0], ["Cr", "1g", 0, 0.5, 0.5], ["Sn", "2i", 0.4565, 0.4677, 0.2658], ["Cl", "2i", 0.0522, 0.3969, 0.2442], ["Cl", "2i", 0.2415, 0.7724, 0.3865], ["Cl", "2i", 0.2469, 0.2482, 0.6406], ["Cl", "2i", 0.4456, 0.7681, 0.9706]], "relaxed_in": "r²SCAN+U+rVV10 (U = 1 eV on Cr)", "starting_structure": "a calculated one from the Alexandria database"}, "ground_state": {"method": "r²SCAN+U+rVV10", "program": "dft", "energy_above_hull_meV_per_atom": 23, "magnetic_order": "antiferromagnetic"}, "notes_on_the_results": {"notes": ["In the calculated order, spins are opposed in all of the Cr–Cr pairs at 6.43 Å and in all at 6.73 Å. The real crystal's pattern can be another.", "It isn't an altermagnet, since a translation takes one spin's atoms to the other's, which makes the two spins' bands the same at every k-point. None of the orders that were searched is one."]}}